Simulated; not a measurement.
{"formula": "TiNi9Al2", "space_group": "P4/mmm", "property": "plasma frequency and Fermi velocity", "method": {"name": "r²SCAN", "program": "The DFT code and BoltzTraP2 26.3.1", "known_error": "In our tests on 28 metals, its plasma frequencies missed the measured ones by 13% in the median and were mostly too high, most of all in the magnets Fe and FeSn, at 1.7 and 2.6 times the measured."}, "notes": ["BoltzTraP2 interpolated the bands from 355 irreducible k-points. The sums over the Fermi surface are at 300 K, without spin–orbit coupling. The plasma frequency is Drude's, unscreened. All electrons are taken to have one mean free path λ, which isn't calculated. Correlations that make electrons heavier are left out.", "These are the figures of the magnetic order that is given, and can change much with that order."], "caution": "The crystal's structure or ground state is in some doubt; see the notes after the results.", "structure": {"cell": {"a": 3.547, "c": 10.573}, "sites": [["Ti", "1a", 0, 0, 0], ["Ni", "1c", 0.5, 0.5, 0], ["Ni", "2e", 0, 0.5, 0.5], ["Ni", "2h", 0.5, 0.5, 0.335], ["Ni", "4i", 0, 0.5, 0.1693], ["Al", "2g", 0, 0, 0.3358]], "relaxed_in": "r²SCAN", "starting_structure": "a calculated one from the Alexandria database"}, "values": {"plasma_frequency_eV": 2.87, "rms_fermi_velocity_1e5_m_per_s": 2.32, "resistivity_times_mean_free_path_1e-16_ohm_m2": 18.0, "lowest_plasma_frequency_eV": 2.55, "highest_plasma_frequency_eV": 3.01, "resistivity_times_mean_free_path_along_best_axis_1e-16_ohm_m2": 16.1, "resistivity_times_mean_free_path_along_worst_axis_1e-16_ohm_m2": 23.4, "spin_polarisation_of_current_percent": -1}, "ground_state": {"method": "r²SCAN", "program": "dft", "energy_above_hull_meV_per_atom": 0, "magnetic_order": "ferromagnetic", "kind_of_order_is_decided_in_this_method": false}, "notes_on_the_results": {"notes": ["The plasma frequency is 3.01 eV in the ab plane and 2.55 along c, with a root mean square of 2.87.", "The resistivity times λ is 16.1 × 10⁻¹⁶ Ω m² in the ab plane and 23.4 along c, with a harmonic mean of 18.0.", "The mean plasma frequency is 2.02 eV for the majority spin and 2.03 eV for the minority spin, which add in squares. In these sums the two spins have 0.08 and 0.57 states per eV and atom, with root-mean-square velocities of 4.74 and 1.75 × 10⁵ m/s. With one relaxation time, the current's spin polarisation is 1%, in favour of the minority spin.", "The remaining notes are on the crystal's structure and ground state.", "The magnetic order is undecided, since the lowest states are too close to rank with confidence. DFT often gives a metal weak moments that the real one lacks, so this one's may not be real."]}, "run_times": {"this_property": ["r²SCAN single point with band energies, 5 runs (12 atoms, 784 k-points, spin-polarised): from 20 s (bands at 60 k-points) to 33 s (bands at 320 k-points) on 16 vCPUs (AMD EPYC), summing to 2.2 min.", "BoltzTraP2, band interpolation and Boltzmann transport, 3 runs (12 atoms, 22 bands): from 6 s (60 irreducible k-points) to 9 s (355 irreducible k-points) on 4 vCPUs (AMD EPYC), summing to 22 s.", "Together these used 37 vCPU-minutes."]}}